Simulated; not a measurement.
{"fragment": "Al(acac)I2", "formula": "AlC5H7O2I2", "abbreviations": {"acac": "acetylacetonate, C5H7O2"}, "face": "Al₃Sc(111)", "about": "Part of a network of reactions for the thermal atomic layer deposition of Al3Sc on itself. The slab was cut from the crystal at rev-vdW-DF2's lattice (a = 4.094 Å), and is 7.3 Å thick, with its lowest 50% of atoms held and Al and Sc outermost. In rev-vdW-DF2 it had the lowest surface energy of 9 endings of 5 low-index faces that aren't polar, each in its smallest cell, at chemical potentials midway between those of the film's equilibria with its two neighbouring solids. In rev-vdW-DF2's tests of this slab with Cl, CO and an adatom, a finer k-mesh than the energies' moved an energy of adsorption by up to 0.03 eV (2.3%), a wider cell (where the site was the same) by 0.04 eV (2.8%), and more held layers by 0.11 eV (7.6%), where the percentages are of those energies' mean size.", "method": "Plane-wave PAW DFT. rev-vdW-DF2 made the structures and vibrations, from starts that learned potentials proposed, and r²SCAN+rVV10, optB88-vdW and RPBE are single points on those structures. optB88-vdW is close kin to rev-vdW-DF2, so their agreement shows little, and RPBE has no dispersion, so it binds large fragments too weakly. A star marks what is adsorbed. Each fragment is alone in its cell on a clean face, where a film that grows is crowded and rough. Energies are electronic, with no zero-point energy unless they say so. The slab is Al84Sc28, with its lowest 56 atoms held, in a cell of 2.03 nm² by 25 Å, with a dipole correction. Its k-mesh is 2×2 shifted for structures and 2×2 shifted for energies, which are extrapolated from a Gaussian smearing of 0.2 eV. Each energy had a search for lower electronic states. rev-vdW-DF2's also tested for a magnet, and the other methods have spin only where it found one. Free molecules and solids were relaxed in rev-vdW-DF2 too, in cells and meshes of their own, and each method has one cutoff for them and the slab. Atoms count as bonded within 1.22 times the sum of their covalent radii plus 0.1 Å, and hollows of different stacking aren't told apart. Wavenumbers are with the slab held still, so by the reduced mass the stretch of a bond to one of its atoms is too low, by up to about half where that atom is much the lighter.", "search": "The learned potential PET-MAD relaxed 112 starts, which were made by docking it at random sites. It then tried 96 changes to the lowest. Another learned potential relaxed 144 more starts. DFT relaxed 4 of the proposed structures.", "known_errors": ["Against 9 binding energies of H, O and small molecules on Ru, Rh and Ir, derived from measurements, the mean absolute error was 0.33 eV (29% of the mean size) in rev-vdW-DF2, 0.49 (43%) in r²SCAN+rVV10, 0.33 (29%) in optB88-vdW and 0.29 (25%) in RPBE. In rev-vdW-DF2, all of them were too strong. RPBE's error is mostly that of NH₃ and two alkanes, which it binds too weakly or not at all. In rev-vdW-DF2, 7 differences between them of over 0.2 eV (0.61 on average) were 25% off, and 100% had the right sign. So rev-vdW-DF2 missed our pass mark (0.2 eV and 25%, with differences under 50% off and 85% right in sign). Trends between faces are barely tested. No measured case had a halogen, a precursor or a large ligand, or was on Mo or a compound.", "In all 26 whole reactions that were checked against tabulated enthalpies (of metal halides, carbonyls and RuO₄), all four methods put the way from the gaseous precursor to the film too far uphill, by a mean 1.6 to 1.9 eV a molecule (47% to 57% of the mean size). Their spread doesn't show this error, and how it's shared among the steps is unknown.", "A random 75 early fragments were searched again, about three times as hard and from another seed. In rev-vdW-DF2 that found a state over 0.1 eV lower (3% of a mean formation energy) in 6 of them, by at most 0.8 eV. The larger ones among them had had about 50 to 65 starts on PET-MAD, where later ones have 112."], "first_starts_that_became_something_else_on_PET-MAD": {"Al(acac)I* + I*": 71, "Al(acac)* + 2 I*": 2}, "adsorption_energy_eV": {"reaction": "Al(acac)I2(g) → Al(acac)I2*", "rev-vdW-DF2": -2.33, "r²SCAN+rVV10": -2.29, "optB88-vdW": -2.44, "RPBE": -0.06, "range": "2.38 eV, 134% of their mean size (0.15 eV without RPBE)", "signs": "agree"}, "formation_energy_eV": {"reaction": "Al(solid) + 5 CH4(g) + 2 H2O(g) + 2 HI(g) → Al(acac)I2* + 9.5 H2(g)", "rev-vdW-DF2": -0.91, "r²SCAN+rVV10": -0.43, "optB88-vdW": -1.43, "RPBE": 2.46, "range": "3.89 eV, 298% of their mean size (1.00 eV without RPBE)", "signs": "differ, but only by RPBE's"}, "desorption": {"about": "Whole, by detailed balance with an ideal gas, assuming that every collision sticks with no barrier, on 15 sites a nm². It may react sooner. The adsorbate's atoms vibrate harmonically on a rigid slab, with imaginary modes and those under 50 cm⁻¹ raised to that, which understates the entropy of what is loosely bound.", "°C": [200, 300, 400], "rev-vdW-DF2_zero_point_change_on_adsorbing_eV": -0.04, "free_energy_of_adsorption_at_10_Pa_eV": {"rev-vdW-DF2": [-0.81, -0.5, -0.19], "r²SCAN+rVV10": [-0.78, -0.47, -0.15], "optB88-vdW": [-0.93, -0.61, -0.3]}, "log10_rate_constant_per_s": {"rev-vdW-DF2": [-5.1, -0.8, 2.1], "r²SCAN+rVV10": [-4.7, -0.5, 2.4], "optB88-vdW": [-6.3, -1.8, 1.3], "range": [1.6, 1.3, 1.1]}, "unbound_at_this_structure_or_too_weakly_bound_for_a_rate_in": ["RPBE"]}, "in_rev-vdW-DF2": {"bonded": "Al to 2 Al and 1 Sc; O to 1 Al and 1 Sc; O to 2 Al and 1 Sc; I to 1 Sc (×2)", "bonds_to_the_slab_Å": {"Al1–Al(s)": [2.63, 2.87], "Al1–Sc(s)": [3.16], "O7–Al(s)": [1.85], "O7–Sc(s)": [2.12], "O15–Al(s)": [2.01, 2.04], "O15–Sc(s)": [2.23], "I16–Sc(s)": [3.15], "I17–Sc(s)": [3.2]}, "own_bonds_Å": {"Al1–C6": 2.09, "C2–C6": 1.53, "C6–O7": 1.47, "C6–C8": 1.48, "C8–C10": 1.34, "C10–C11": 1.49, "C10–O15": 1.42, "Al1–I16": 2.62, "Al1–I17": 2.71}, "bader_charge_e": -2.54, "bader_charges_e": {"Al1": 1.31, "C2": 0.03, "C6": -0.12, "O7": -1.35, "C8": -0.02, "C10": 0.37, "C11": 0.03, "O15": -1.47, "I16": -0.71, "I17": -0.68}, "work_function_eV": {"clean": 4.43, "with_it": 4.17}, "d_band_centre_of_the_bonded_atoms_when_clean_eV": 1.96, "largest_move_of_a_slab_atom_Å": 0.28, "wavenumbers_cm-1": "27 35 47 52 58 70 82 107 143 171 195 201 222 228 257 278 280 304 335 355 403 448 476 507 575 695 772 820 833 928 985 1011 1020 1057 1135 1166 1280 1353 1363 1410 1419 1422 1434 1651 2909 2915 2949 2985 3009 3034 3067", "poses_and_their_eV_above_it_on_the_structures_mesh": [["Al to 2 Al and 1 Sc; O to 1 Al and 1 Sc; O to 2 Al and 1 Sc; I to 1 Sc (×2)", 0.0], ["Al to 2 Al and 1 Sc; O to 2 Al and 1 Sc; O to 1 Al and 1 Sc; I to 1 Sc (×2)", 0.02], ["Al to 2 Al and 1 Sc; O to 1 Al and 1 Sc; O to 2 Al and 1 Sc; I to 1 Sc (×2)", 0.1]], "structure_Å": "Al1 0.00 0.00 2.12; C2 0.71 2.58 3.46; H3 1.38 3.45 3.56; H4 0.52 2.17 4.46; H5 -0.25 2.93 3.05; C6 1.35 1.54 2.55; O7 1.56 2.18 1.24; C8 2.62 1.04 3.11; H9 2.64 0.93 4.20; C10 3.76 0.70 2.48; C11 5.01 0.23 3.16; H12 5.26 -0.79 2.83; H13 4.88 0.23 4.25; H14 5.87 0.88 2.90; O15 3.86 0.74 1.07; I16 -2.40 0.41 3.09; I17 0.93 -2.45 2.81; Sc(s) -2.21 0.65 -0.04; Al(s) 0.04 -1.11 -0.27; Al(s) 0.40 1.73 -0.13; Sc(s) 3.21 2.58 -0.02; Al(s) 2.78 -0.41 -0.17; Al(s) 5.54 0.68 -0.08; Sc(s) 2.13 -3.12 -0.08"}, "run_times": ["a search for a fragment's poses with the learned potential PET-MAD (129 atoms): 997 s on 16 vCPUs (AMD EPYC).", "relaxations with a learned potential, and not DFT (129 atoms): 23 s on one shared H100.", "rev-vdW-DF2 relaxation of a slab, 5 runs (112 to 129 atoms): 53 to 381 s each on 16 vCPUs (AMD EPYC, Intel Xeon).", "rev-vdW-DF2 single point on a slab, with a search for lower electronic states, 3 runs (112 to 129 atoms): 30 to 989 s each on 16 vCPUs (AMD EPYC, Intel Xeon).", "r²SCAN+rVV10 single point on a slab, with a search for lower electronic states, 2 runs (112 to 129 atoms): 113 to 126 s each on 16 vCPUs (AMD EPYC).", "optB88-vdW single point on a slab, with a search for lower electronic states, 2 runs (112 to 129 atoms): 43 to 87 s each on 16 vCPUs (AMD EPYC).", "RPBE single point on a slab, with a search for lower electronic states, 2 runs (112 to 129 atoms): 31 to 111 s each on 16 vCPUs (AMD EPYC, Intel Xeon).", "rev-vdW-DF2 force constants of an adsorbate by finite differences in the DFT code, 3 runs (129 atoms): 660 to 1,414 s each on 16 vCPUs (AMD EPYC, Intel Xeon)."]}